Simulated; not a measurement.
{"formula": "HfCu2Zn3", "space_group": "P6_3/mmc", "property": "relaxed structure and formation energy", "method": {"name": "r²SCAN", "program": "dft", "known_error": "On alloys and other crystals with few anions or none in our tests, it missed measured formation enthalpies by 0.05 eV per atom and volumes by 1.5% on average. Its competing phases and elements may have used any of our builds. Put on one zero, their energies agreed within 0.13 meV per atom in nine of ten, but about one magnetic run in fifty ended in another state."}, "notes": ["A learned potential took the relaxation's first steps, and DFT finished it. No distortion of lower symmetry was looked for, except any that an order of spins or orbitals brings, so the crystal may be unstable against one.", "The values with spin–orbit coupling rest on a further run, with no atom moved. All the others leave it out.", "The hull is built from a list of measured and predicted phases of these elements, in the same method. Most of those were relaxed by a learned potential and then loosely by DFT, which in a few left the potential's cell as it was.", "In our tests the cohesive energies of 22 transition metals missed by 0.4 eV per atom on average, and a compound carries its elements' errors in proportion.", "The states at the Fermi level are averaged over about 0.1 eV.", "A label such as Zn1 counts that element's sites, in the structure's order.", "The formation energy is relative to hcp Hf, fcc Cu and hcp Zn.", "Our list of phases has no other structure of this formula, so none was compared."], "structure": {"cell": {"a": 4.155, "c": 11.578}, "sites": [["Hf", "2b", 0, 0, 0.25], ["Cu", "4f", "1/3", "2/3", 0.1378], ["Zn", "2a", 0, 0, 0], ["Zn", "4f", "1/3", "2/3", 0.5912]], "relaxed_in": "r²SCAN", "before_relaxation": {"source": "a calculated one from the Alexandria database", "space_group": "P6_3/mmc", "cell": {"a": 4.222, "c": 11.658}, "sites": [["Hf", "2b", 0, 0, 0.25], ["Cu", "4f", "1/3", "2/3", 0.1376], ["Zn", "2a", 0, 0, 0], ["Zn", "4f", "1/3", "2/3", 0.598]]}}, "values": {"formation_energy_eV_per_atom": -0.164, "energy_above_hull_meV_per_atom": 44, "cohesive_energy_eV_per_atom": 3.26, "band_gap_eV": 0.0, "states_at_fermi_level_per_eV_per_atom": 0.36, "unenhanced_sommerfeld_coefficient_mJ_per_K2_per_mol_of_atoms": 0.85, "density_g_per_cm3": 9.63, "volume_Å3_per_atom": 14.42, "magnetic_order": "none", "formation_energy_with_spin_orbit_eV_per_atom": -0.164, "band_gap_with_spin_orbit_eV": 0.0, "states_at_fermi_level_with_spin_orbit_per_eV_per_atom": 0.36, "dimensions_of_bonding": 3, "is_polar": false, "nearest_neighbours_Å": {"Cu–Zn": 2.46, "Zn–Zn": 2.62, "Hf–Cu": 2.73}, "neighbours": {"Hf": "6 Cu at 2.73 Å and 8 Zn (2 at 2.89 and 6 at 3.02 Å)", "Cu": "7 Zn (3 at 2.46, 1 at 2.65 and 3 at 2.88 Å), 1 Cu at 2.60 Å and 3 Hf at 2.73 Å", "Zn1": "6 Zn at 2.62 Å, 6 Cu at 2.88 Å and 2 Hf at 2.89 Å", "Zn2": "4 Cu (3 at 2.46 and 1 at 2.65 Å), 3 Zn at 2.62 Å and 3 Hf at 3.02 Å"}, "lowest_mixture_of_other_formulas": [{"formula": "Hf6Cu7Zn16", "space_group": "Fm-3m", "share_of_atoms": 0.676, "formation_energy_eV_per_atom": -0.238, "structure_is_from": "the Materials Project"}, {"formula": "Cu5Zn8", "space_group": "I-43m", "share_of_atoms": 0.163, "formation_energy_eV_per_atom": -0.126, "structure_is_from": "the Materials Project"}, {"formula": "HfCu4Zn", "space_group": "F-43m", "share_of_atoms": 0.161, "formation_energy_eV_per_atom": -0.169, "structure_is_from": "OQMD"}], "energy_above_that_mixture_meV_per_atom": 44}, "notes_on_the_results": {"notes": ["No lower state came from starting with parallel or opposed spins."]}, "run_times": {"relaxation_and_ground_state": ["The learned potential PET-MAD, first guess at the structure, which DFT may not use (12 atoms): 11 s on 4 vCPUs (AMD EPYC).", "r²SCAN single point, 9 runs (12 atoms): from 13 s (243 k-points, light settings) to 32 s (243 k-points, spin-polarised, light settings) on 4 vCPUs (Intel Xeon), summing to 3.2 min.", "r²SCAN single point, 3 runs (24 atoms, spin-polarised, light settings): from 16 s (150 k-points) to 23 s (162 k-points) on 16 vCPUs, summing to 59 s.", "r²SCAN relaxation, 2 runs (12 atoms): 9 s (324 k-points, 7 steps) and 11 s (720 k-points, 4 steps) on 16 vCPUs (AMD EPYC).", "r²SCAN single point with band energies (12 atoms, 400 k-points, bands at 128 k-points): 11 s on 16 vCPUs (AMD EPYC).", "r²SCAN single point with density of states (12 atoms, 147 k-points, 1,176-point k-mesh for the density of states): 28 s on 4 vCPUs (Intel Xeon).", "r²SCAN+SOC single point with density of states (12 atoms, 147 k-points, 1,176-point k-mesh for the density of states): 25 s on 16 vCPUs (AMD EPYC).", "Together these used 46 vCPU-minutes."]}}